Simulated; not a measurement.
{"formula": "RbAg2Cd2Cl7", "space_group": "I4/mmm", "property": "refractive index and optical absorption", "method": {"name": "r²SCAN+rVV10 by independent particles, moved to HSE06's gap, without excitons, local fields, phonons or spin–orbit coupling", "program": "dft", "known_error": "In our tests on 54 crystals with direct gaps over 1.2 eV, it missed the refractive index measured below the gap by 3% on average, while Abbe numbers were about a quarter too high, and absorption near the edge was often only half the measured."}, "notes": ["The onsets share the error of HSE06's gap. In our tests on 80 compounds of Cu or Ag, HSE06 missed the measured gap by 0.35 eV on average, and was usually too narrow.", "The remaining notes are on the crystal's structure and ground state.", "r²SCAN+rVV10 puts Cu's and Ag's filled d levels too high, so such a compound's gap is typically 1 to 2 eV too narrow, and can close."], "caution": "Some of these results are doubtful; see the notes after them.", "values": {"refractive_index_at_long_wavelengths": 1.86, "electronic_permittivity": 3.45, "refractive_index_at_589_nm": 1.89, "refractive_index_at_589_nm_by_polarisation": {"across c": 1.9, "along c": 1.88}, "birefringence_at_long_wavelengths": 0.022, "birefringence_at_589_nm": 0.027, "abbe_number": null, "onset_of_direct_absorption_at_1_per_μm_eV": 4.37, "onset_above_band_gap_eV": 2.12, "onset_of_direct_absorption_at_10_per_μm_eV": 5.1, "direct_absorption_at_589_nm_per_μm": 0, "efficiency_of_an_ideal_solar_cell_0.5_μm_thick_by_direct_absorption_percent": 0.0}, "structure": {"cell": {"a": 5.345, "c": 21.041}, "sites": [["Rb", "2a", 0, 0, 0], ["Ag", "4d", 0, 0.5, 0.25], ["Cd", "4e", 0, 0, 0.3793], ["Cl", "2b", 0, 0, 0.5], ["Cl", "4e", 0, 0, 0.2572], ["Cl", "8g", 0, 0.5, 0.1177]], "relaxed_in": "r²SCAN+rVV10", "starting_structure": "a calculated one from the Alexandria database"}, "ground_state": {"method": "r²SCAN+rVV10", "program": "dft", "energy_above_hull_meV_per_atom": 33, "magnetic_order": "none"}, "notes_on_the_results": {"notes": ["Every transition is moved up by 1.05 eV, which makes the least direct gap 3.83 eV, as in HSE06. The band gap in HSE06 is 2.25 eV, and without phonons nothing is absorbed between the two.", "The transition across r²SCAN+rVV10's least direct gap, at Γ, is forbidden or nearly so: its Kane energy 2|p|²/m is under 0.01 eV. The first transition at that point whose mean Kane energy is 1 eV or more lies 0.86 eV higher.", "Direct absorption that is under 1 per μm, but can still matter in a thick piece, begins at the least direct gap of 3.83 eV.", "The polarisations' onsets lie close together: their spread, from where one reaches 1 per μm to where all do, is 0.03 eV.", "Up to 11 eV, the mean ε₂, smoothed by 0.1 eV, has peaks of 3.7 at 7.7 eV and 3.4 at 8.9 eV.", "The mean index rises by 0.0280 from 656 to 486 nm, for an Abbe number of 31.9, which doesn't count, since with phonons the crystal would absorb some of that light across its indirect gap.", "Sunlight (AM1.5G) offers 9.7 mA/cm² above the band gap of 2.25 eV, of which a film 500 nm thick on a mirror, with no reflection at its front, absorbs 0.0 by direct transitions. With only the radiative loss of a perfect absorber with that gap, a film's efficiency would be 0.0%. With so indirect a gap a real film also absorbs with a phonon's help, as silicon does, and could be far more efficient."]}, "run_times": {"this_property": ["HSE06 single point with band energies (12 atoms, 75 k-points, bands at 3 k-points): 29 s on 16 vCPUs (Intel Xeon).", "r²SCAN+rVV10 single point with independent-particle optics (12 atoms, 64 k-points, 123 bands, k·p interpolation between the k-points): 44 s on 4 vCPUs (Intel Xeon).", "r²SCAN+rVV10 single point with independent-particle optics (12 atoms, 64 k-points, 1 k-point for the optics, 25 empty bands): 24 s on 4 vCPUs (Intel Xeon).", "Together these used 12 vCPU-minutes."]}}